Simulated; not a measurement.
{"formula": "ZrV2B4", "space_group": "Immm", "property": "electric field gradients and quadrupole couplings", "method": {"name": "r²SCAN", "program": "dft", "known_error": "In our tests on 74 crystals, 83 quadrupole couplings of various elements lay typically 10% from the measured ones, and within 25% four times in five, though small ones can be far off."}, "notes": ["The gradients are for atoms at rest. Vzz is the tensor's principal value of largest size. A coupling is the size of eQVzz/h, for the isotope's tabulated quadrupole moment Q (Stone, IAEA, INDC(NDS)-0833, 2021). A site's number counts its element's sites in the structure's order."], "caution": "Some of these results are doubtful; see the notes after them.", "values": {"sites": {"Zr": {"Vzz_1e21_V_per_m2": -2.4, "asymmetry": 0.43, "isotope": "91Zr", "quadrupole_coupling_size_MHz": 10.2, "highest_NQR_line_MHz": 2.96}, "V": {"Vzz_1e21_V_per_m2": -3.71, "asymmetry": 0.63, "isotope": "51V", "quadrupole_coupling_size_MHz": 4.67, "highest_NQR_line_MHz": 0.959}, "B1": {"Vzz_1e21_V_per_m2": 0.5, "asymmetry": 0.51, "Vzz_axis": "along c (towards a neighbouring B)", "isotope": "11B", "quadrupole_coupling_size_MHz": 0.49, "highest_NQR_line_MHz": 0.255}, "B2": {"Vzz_1e21_V_per_m2": -0.21, "asymmetry": 0.06, "Vzz_axis": "along c", "isotope": "11B", "quadrupole_coupling_size_MHz": 0.202, "highest_NQR_line_MHz": 0.101}}}, "structure": {"cell": {"a": 3.066, "b": 3.239, "c": 13.562}, "sites": [["Zr", "2a", 0, 0, 0], ["V", "4j", 0.5, 0, 0.1894], ["B", "4i", 0, 0, 0.4276], ["B", "4j", 0.5, 0, 0.3584]], "relaxed_in": "r²SCAN", "starting_structure": "a calculated one from the Alexandria database"}, "ground_state": {"method": "r²SCAN", "program": "dft", "energy_above_hull_meV_per_atom": 124, "magnetic_order": "none"}, "notes_on_the_results": {"notes": ["By Löwdin's projections, B1's p orbital along the axis of Vzz holds 0.82 electrons, and the two across it 0.90 each on average; B2's p orbital along the axis of Vzz holds 0.95 electrons, and the two across it 0.89 each on average. These counts move charge from anions to cations, so they compare only between sites with like neighbours, and to about 0.03 electron. In our tests an imbalance of under 0.2 electron followed the gradient poorly.", "At Zr and V, a coarser mesh of k-points may change the gradient by up to a quarter, or by 0.04 × 10²¹ V/m² where it is small."]}, "run_times": {"this_property": ["r²SCAN single point with electric field gradients, 2 runs (7 atoms): 13 s (3,087 k-points) and 19 s (6,561 k-points) on 16 vCPUs (Intel Xeon).", "r²SCAN single point (7 atoms, 1,280 k-points): 27 s on 4 vCPUs (Intel Xeon).", "Together these used 10 vCPU-minutes."]}}